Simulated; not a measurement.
{"formula": "C5H11Cl2O3V", "space_group": "P-1", "property": "electric field gradients and quadrupole couplings", "method": {"name": "r²SCAN+rVV10", "program": "dft", "known_error": "In our tests on 74 crystals, 83 quadrupole couplings of various elements lay typically 10% from the measured ones, and within 25% four times in five, though small ones can be far off."}, "notes": ["The gradients are for atoms at rest. Vzz is the tensor's principal value of largest size. A coupling is the size of eQVzz/h, for the isotope's tabulated quadrupole moment Q (Stone, IAEA, INDC(NDS)-0833, 2021). A site's number counts its element's sites in the structure's order.", "Our tests had no ²H. Where water or a CH₃, NH₃ or NH₄ group turns, a measured coupling is an average, and can be far smaller.", "The remaining notes are on the crystal's structure and ground state.", "In a crystal of molecules, the gap in r²SCAN+rVV10 was typically 35 to 45% narrower than by G₀W₀ in our tests."], "caution": "Some of these results are doubtful; see the notes after them.", "structure": {"cell": {"a": 7.136, "b": 7.189, "c": 9.265, "alpha": 102.52, "beta": 96.58, "gamma": 109.13}, "sites": [["V", "2i", 0.1065, 0.2598, 0.1441], ["H", "2i", 0.1145, 0.7217, 0.4931], ["H", "2i", 0.1124, 0.0444, 0.6607], ["H", "2i", 0.145, 0.4726, 0.6789], ["H", "2i", 0.2559, 0.9433, 0.444], ["H", "2i", 0.2489, 0.4724, 0.8635], ["H", "2i", 0.3826, 0.8176, 0.539], ["H", "2i", 0.3931, 0.8409, 0.9457], ["H", "2i", 0.437, 0.7852, 0.7591], ["H", "2i", 0.4238, 0.267, 0.8547], ["H", "2i", 0.4562, 0.2828, 0.6706], ["H", "2i", 0.4337, 0.8609, 0.2414], ["C", "2i", 0.1816, 0.5535, 0.7993], ["C", "2i", 0.2493, 0.8606, 0.5303], ["C", "2i", 0.2416, 0.9963, 0.6776], ["C", "2i", 0.3204, 0.7739, 0.8267], ["C", "2i", 0.4333, 0.1818, 0.7449], ["O", "2i", 0.0038, 0.4528, 0.1564], ["O", "2i", 0.1915, 0.8796, 0.7881], ["O", "2i", 0.3019, 0.3528, 0.0808], ["Cl", "2i", 0.1041, 0.9157, 0.1103], ["Cl", "2i", 0.2519, 0.3232, 0.3868]], "relaxed_in": "r²SCAN+rVV10", "starting_structure": "a measured one from the Crystallography Open Database"}, "values": {"sites": {"V": {"Vzz_1e21_V_per_m2": 7.35, "asymmetry": 0.91, "isotope": "51V", "quadrupole_coupling_size_MHz": 9.24, "highest_NQR_line_MHz": 1.8}, "H1": {"Vzz_1e21_V_per_m2": 2.85, "asymmetry": 0.02, "isotope": "2H", "quadrupole_coupling_size_MHz": 0.197, "highest_NQR_line_MHz": 0.148}, "H2": {"Vzz_1e21_V_per_m2": 2.66, "asymmetry": 0.08, "isotope": "2H", "quadrupole_coupling_size_MHz": 0.184, "highest_NQR_line_MHz": 0.141}, "H3": {"Vzz_1e21_V_per_m2": 2.63, "asymmetry": 0.07, "isotope": "2H", "quadrupole_coupling_size_MHz": 0.182, "highest_NQR_line_MHz": 0.14}, "H4": {"Vzz_1e21_V_per_m2": 2.79, "asymmetry": 0.02, "isotope": "2H", "quadrupole_coupling_size_MHz": 0.193, "highest_NQR_line_MHz": 0.145}, "H5": {"Vzz_1e21_V_per_m2": 2.64, "asymmetry": 0.06, "isotope": "2H", "quadrupole_coupling_size_MHz": 0.183, "highest_NQR_line_MHz": 0.14}, "H6": {"Vzz_1e21_V_per_m2": 2.78, "asymmetry": 0.03, "isotope": "2H", "quadrupole_coupling_size_MHz": 0.192, "highest_NQR_line_MHz": 0.146}, "H7": {"Vzz_1e21_V_per_m2": 2.69, "asymmetry": 0.06, "isotope": "2H", "quadrupole_coupling_size_MHz": 0.186, "highest_NQR_line_MHz": 0.142}, "H8": {"Vzz_1e21_V_per_m2": 2.69, "asymmetry": 0.08, "isotope": "2H", "quadrupole_coupling_size_MHz": 0.186, "highest_NQR_line_MHz": 0.143}, "H9": {"Vzz_1e21_V_per_m2": 2.77, "asymmetry": 0.01, "isotope": "2H", "quadrupole_coupling_size_MHz": 0.192, "highest_NQR_line_MHz": 0.145}, "H10": {"Vzz_1e21_V_per_m2": 2.78, "asymmetry": 0.02, "isotope": "2H", "quadrupole_coupling_size_MHz": 0.192, "highest_NQR_line_MHz": 0.145}, "H11": {"Vzz_1e21_V_per_m2": 2.78, "asymmetry": 0.03, "isotope": "2H", "quadrupole_coupling_size_MHz": 0.192, "highest_NQR_line_MHz": 0.145}, "C1": {"Vzz_1e21_V_per_m2": 4.42, "asymmetry": 0.21}, "C2": {"Vzz_1e21_V_per_m2": 0.59, "asymmetry": 0.23}, "C3": {"Vzz_1e21_V_per_m2": 5.02, "asymmetry": 0.14}, "C4": {"Vzz_1e21_V_per_m2": 4.32, "asymmetry": 0.25}, "C5": {"Vzz_1e21_V_per_m2": 0.66, "asymmetry": 0.47}, "O1": {"Vzz_1e21_V_per_m2": 11.3, "asymmetry": 0.59, "isotope": "17O", "quadrupole_coupling_size_MHz": 7.02, "highest_NQR_line_MHz": 1.99}, "O2": {"Vzz_1e21_V_per_m2": -19.0, "asymmetry": 0.79, "isotope": "17O", "quadrupole_coupling_size_MHz": 11.8, "highest_NQR_line_MHz": 3.23}, "O3": {"Vzz_1e21_V_per_m2": -3.42, "asymmetry": 0.92, "isotope": "17O", "quadrupole_coupling_size_MHz": 2.11, "highest_NQR_line_MHz": 0.567}, "Cl1": {"Vzz_1e21_V_per_m2": -12.5, "asymmetry": 0.52, "Vzz_axis": "at 88° to its shortest bond (to V)", "isotope": "35Cl", "quadrupole_coupling_size_MHz": 24.7, "highest_NQR_line_MHz": 12.9}, "Cl2": {"Vzz_1e21_V_per_m2": 12.7, "asymmetry": 0.42, "Vzz_axis": "towards a neighbouring V", "isotope": "35Cl", "quadrupole_coupling_size_MHz": 25.1, "highest_NQR_line_MHz": 12.9}}}, "ground_state": {"method": "r²SCAN+rVV10", "program": "dft", "energy_above_hull_meV_per_atom": 148, "magnetic_order": "none"}, "notes_on_the_results": {"notes": ["By Löwdin's projections, Cl1's p orbital along the axis of Vzz holds 1.94 electrons, and the two across it 1.74 each on average; Cl2's p orbital along the axis of Vzz holds 1.66 electrons, and the two across it 1.89 each on average. These counts move charge from anions to cations, so they compare only between sites with like neighbours, and to about 0.03 electron. In our tests such counts followed large changes of a gradient, but not always those of about 10%.", "Where the asymmetry is near 1, Vzz's sign and axis say little.", "The remaining notes are on the crystal's structure and ground state.", "Its volume ends 6% smaller than in the measured structure from which it began. The calculation leaves out thermal and zero-point expansion."]}, "run_times": {"this_property": ["r²SCAN+rVV10 single point with electric field gradients (44 atoms, 100 k-points): 12 s on 16 vCPUs (AMD EPYC).", "r²SCAN+rVV10 single point (44 atoms, 100 k-points): 32 s on 16 vCPUs (Intel Xeon).", "Together these used 12 vCPU-minutes."]}}